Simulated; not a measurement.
{"formula": "Rb2NaCaCl5", "space_group": "Cmcm", "property": "band gap", "method": {"name": "HSE06, without phonons or spin–orbit coupling, but for the values that name the coupling", "program": "dft"}, "values": {"band_gap_eV": 6.15, "gap_type": "direct", "valence_top_at": "Γ", "conduction_bottom_at": "Γ", "least_direct_gap_eV": 6.15, "band_gap_with_spin_orbit_eV": 6.14}, "structure": {"cell": {"a": 4.305, "b": 19.588, "c": 11.991}, "sites": [["Rb", "8f", 0, 0.3808, 0.0326], ["Na", "4c", 0, 0.0091, 0.25], ["Ca", "4c", 0, 0.7257, 0.25], ["Cl", "4a", 0, 0, 0], ["Cl", "4c", 0, 0.5867, 0.25], ["Cl", "4c", 0, 0.8663, 0.25], ["Cl", "8f", 0, 0.2184, 0.106]], "relaxed_in": "r²SCAN+rVV10", "starting_structure": "a calculated one from the Alexandria database"}, "ground_state": {"method": "r²SCAN+rVV10", "program": "dft", "energy_above_hull_meV_per_atom": 33, "band_gap_eV": 5.39, "magnetic_order": "none"}, "notes_on_the_results": {"notes": ["The gap with spin–orbit coupling is HSE06's, less the 0.01 eV that the coupling takes from the gap in r²SCAN on this structure.", "The remaining notes are on the crystal's structure and ground state.", "The crystal's relaxation began in space group Cmc2_1 with 18 atoms in the primitive cell, and ended within 0.03 Å of the higher symmetry of space group Cmcm."], "on_the_method": {"known_error": "In our tests on 19 halides to which it gave over 6 eV, HSE06 was 2 eV narrower than the measured gap on average."}}, "run_times": {"this_property": ["HSE06 single point with band energies (18 atoms, 10 k-points, bands at 4 k-points): 17 s on 16 vCPUs (Intel Xeon).", "r²SCAN single point, 2 runs (18 atoms): 18 s (20 k-points) and 53 s (80 k-points) on 4 vCPUs (Intel Xeon).", "r²SCAN single point with band energies (18 atoms, 20 k-points, bands at 48 k-points): 16 s on 16 vCPUs (Intel Xeon).", "r²SCAN single point with band energies (18 atoms, 20 k-points, bands at 4 k-points): 11 s on 4 vCPUs (AMD EPYC).", "r²SCAN+SOC single point with band energies (18 atoms, 20 k-points, with a search for the band edges over many further k-points): 68 s on 16 vCPUs (Intel Xeon).", "Together these used 32 vCPU-minutes.", "Of these, the runs added for a study of the band edges with spin–orbit coupling (methods run: r²SCAN, r²SCAN+SOC) used 28 vCPU-minutes.", "A calculation may also rest on runs that weren't added for it."]}}